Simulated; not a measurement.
{"formula": "Zn4P6N12Se", "space_group": "I-43m", "property": "Seebeck coefficient against doping and temperature", "of": {"carriers": "holes"}, "method": {"name": "Boltzmann equation at a constant relaxation time, on r²SCAN's bands with spin–orbit coupling", "program": "The DFT code and BoltzTraP2 26.3.1"}, "notes": ["BoltzTraP2 interpolated the bands from 53 k-points that symmetry leaves distinct, and misses further points near the edges by about 2 meV.", "Each mass is that of one parabolic band with as many holes and the same conductivity or Seebeck coefficient.", "While one sign of carrier conducts, the coefficient depends on how the relaxation time changes with energy, and not on its length. The second set of values has scattering in proportion to the density of states, which in doped crystals missed measurements by more, nearly always falling short, and sometimes had the wrong sign.", "Doping only moves the Fermi level in the static crystal's bands, which is crude at 10²¹ per cm³. Phonon drag and polarons are left out, and whether the crystal can be so doped or so heated isn't calculated.", "The remaining notes are on the crystal's structure and ground state.", "The gap in r²SCAN is typically 20 to 30% too narrow, by our tests."], "caution": "Some of these results are doubtful; see the notes after them.", "values": {"net_doping_per_cm3": [1e+18, 1e+19, 1e+20, 1e+21], "seebeck_coefficient_microvolt_per_K": {"300 K": [762, 564, 366, 172], "600 K": [826, 628, 430, 233], "900 K": [857, 658, 460, 262]}, "seebeck_coefficient_with_scattering_by_density_of_states_microvolt_per_K": {"300 K": [720, 522, 325, 140], "600 K": [812, 614, 416, 224], "900 K": [855, 657, 459, 263]}, "conductivity_over_relaxation_time_1e18_per_ohm_m_s": {"300 K": [0.0081, 0.081, 0.8, 7.2], "600 K": [0.0056, 0.056, 0.55, 5.2], "900 K": [0.0044, 0.044, 0.44, 4.2]}, "fermi_level_below_the_valence_band_top_eV": {"300 K": [-0.17, -0.12, -0.05, 0.01], "600 K": [-0.4, -0.28, -0.16, -0.04], "900 K": [-0.64, -0.47, -0.29, -0.1]}, "conductivity_mass_in_electron_masses": {"300 K": [3.5, 3.5, 3.5, 3.9], "600 K": [5.1, 5.1, 5.1, 5.4], "900 K": [6.4, 6.4, 6.4, 6.7]}, "seebeck_mass_in_electron_masses": {"300 K": [8.0, 8.0, 8.0, 7.5], "600 K": [6.6, 6.6, 6.6, 6.3], "900 K": [5.6, 5.6, 5.5, 5.4]}, "highest_power_factor_over_relaxation_time_1e10_W_per_m_K2_s": {"300 K": 21, "600 K": 28, "900 K": 29}, "doping_at_that_power_factor_per_cm3": {"300 K": 9e+20, "600 K": 1e+21, "900 K": 1e+21}, "seebeck_coefficient_at_that_power_factor_microvolt_per_K": {"300 K": 182, "600 K": 233, "900 K": 262}, "gap_of_these_bands_eV": 4.83}, "structure": {"cell": {"a": 8.226}, "sites": [["Zn", "8c", 0.1716, 0.1716, 0.1716], ["P", "12d", 0.25, 0.5, 0], ["N", "24g", 0.141, 0.141, 0.4128], ["Se", "2a", 0, 0, 0]], "relaxed_in": "r²SCAN", "starting_structure": "a calculated one from the Open Quantum Materials Database"}, "ground_state": {"method": "r²SCAN", "program": "dft", "energy_above_hull_meV_per_atom": 0, "magnetic_order": "none"}, "notes_on_the_results": {"notes": ["The bands have a gap of 4.83 eV, against a gap of 4.83 eV without spin–orbit coupling.", "Within 0.3 eV of their top, the valence bands have maxima at N (6 valleys), at P (2 valleys, 0.05 eV lower), at H (one valley, shared by 2 bands, 0.07 eV lower), at Γ (one valley, 0.08 eV lower) and further off at other points. Valleys with a barrier of under 15 meV between them count as one.", "The highest power factor is sought among the dopings of 10¹⁷ to 10²¹ per cm³ that give the coefficient the carriers' own sign, and leave the Fermi level within 0.5 eV of the gap. At 600 and 900 K it is still rising at one of those limits."], "on_the_method": {"known_error": "In our only tests with gaps over 1 eV in r²SCAN, on three oxides and TiCoSb, whose gaps reach 2.2 eV, it fell short of all 14 measured coefficients, typically by a third."}}, "run_times": {"this_property": ["r²SCAN+SOC single point with band energies, 2 runs (23 atoms, 32 k-points): 24 s (bands at 16 k-points) and 65 s (bands at 73 k-points) on 16 vCPUs (AMD EPYC).", "BoltzTraP2, band interpolation and Boltzmann transport (23 atoms, 30 bands, 53 irreducible k-points): 14 s on 4 vCPUs (AMD EPYC).", "BoltzTraP2, band interpolation and search for valleys (23 atoms, 30 bands, 53 irreducible k-points): 4 s on 4 vCPUs (AMD EPYC).", "Together these used 25 vCPU-minutes."]}}